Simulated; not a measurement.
{"formula": "Sr", "space_group": "R-3m", "property": "orbital make-up of the electronic states", "method": {"name": "r²SCAN, with Löwdin's projections of the states", "program": "our DFT code", "known_error": "In our tests on 61 crystals, our DFT code and VASP agreed within 0.05 eV on a centre and 1 point on a share nine times in ten, but another choice of orbitals often changes a share by 10 to 60% of itself, and typically moves a centre by 0.1 eV, or by 0.3 for an early metal's d and 0.7 for a metal's p."}, "notes": ["Our DFT code projects the states on free atoms' orbitals, made orthogonal by Löwdin's method, and our own script averages over energy, so counts and shares are approximate.", "Densities of states are of both spins, and are converged to about 5%, except beside narrow peaks and in dips. Those at the Fermi level are averaged over about 0.1 eV, so beside a steep edge they take in its tail.", "The rest of the states lies in shells that aren't named, such as most elements' outer s, or in no orbital, as between the atoms. Most metals' empty p shells aren't projected on, so their neighbours' counts and shares take in part of that weight.", "The empty d shell of Sr is projected on for the shares, and not for the counts.", "The d shell of Sr is wide enough to take in part of the neighbours' states, so its weight at the Fermi level can be too high."], "caution": "The crystal's structure or ground state is in some doubt; see the notes after the results.", "values": {"states_at_the_fermi_level_per_eV_per_atom": 0.99, "mean_states_per_eV_per_atom_in_ranges_from_the_fermi_level": {"−1.5 to 0 eV": 0.88, "−0.3 to 0 eV": 1.02, "0 to 0.3 eV": 0.7, "0 to 1.5 eV": 1.53}, "shares_at_the_fermi_level_percent": {"Sr 4d": 80, "the rest": 20}, "states_at_the_fermi_level_per_eV_per_atom_of_its_element": {"Sr 4d": 0.79}}, "structure": {"cell": {"a": 4.308, "c": 31.695}, "sites": [["Sr", "3a", 0, 0, 0], ["Sr", "6c", 0, 0, 0.2217]], "relaxed_in": "r²SCAN", "starting_structure": "a calculated one from the Alexandria database"}, "ground_state": {"method": "r²SCAN", "program": "our DFT code", "energy_above_hull_meV_per_atom": 0, "magnetic_order": "ferromagnetic", "kind_of_order_is_decided_in_this_method": false}, "notes_on_the_results": {"notes": ["This analysis names no shell of its elements.", "Within 1.5 eV of the Fermi level the density of states, per eV and atom and averaged over about 0.1 eV, is highest (2.33) at +1.35 eV. Within 1.5 eV of the Fermi level it is lowest (0.62) at the lower end of that range.", "The remaining notes are on the crystal's structure and ground state.", "The magnetic order is undecided, since no order with opposed spins was tried. DFT often gives a metal weak moments that the real one lacks, so this one's may not be real."]}, "run_times": {"this_property": ["Our DFT code, r²SCAN single point with density of states, 4 runs (3 atoms, 18×18×18 k-mesh for the density of states, spin-polarised): from 63 s (10×10×10 k-mesh) to 5.1 min (15×15×15 k-mesh) on 16 vCPUs (AMD EPYC), summing to 9.7 min."]}}